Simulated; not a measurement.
{"formula": "MnPSe3", "space_group": "R-3", "property": "dielectric response", "method": {"name": "r²SCAN+rVV10 finite displacements for the vibrations and the Born charges, by forces and Berry phases, and PBEsol+U (U = 3.9 eV on Mn) perturbation theory for the electronic permittivity, at 0 K, in its magnetic order", "program": "dft", "known_error": "In our tests on magnetic insulators, nearly all with a U, PBEsol's electronic permittivity on its own structures was typically 17% above the measured one (17 crystals, whose mean errors ran from 5 to 40%), and in CrN, where it stood in as it does here, both permittivities were about 35% above those of one measured film, but no tested crystal was made of layers or chains."}, "notes": ["The indices and the reflectance, at normal incidence, hold well below the gap and above the vibrations, and the polarisability is by Clausius and Mossotti's relation. A single permittivity is a mean over directions, and the single index and the reflectance follow from the mean electronic permittivity. The principal indices are listed lowest first, and the birefringence is their spread.", "Tensors have x along a and y in the plane of a and b, and a Born tensor is that of the atom at its site's listed position, with a row for each direction of the field.", "The listed frequencies are harmonic, at Γ and transverse, with each degenerate set given once. Stability away from Γ wasn't calculated.", "The remaining notes are on the crystal's structure and ground state.", "Without a U, the gap in r²SCAN+rVV10 of a compound with moments on an open d shell can be several times too narrow.", "r²SCAN+rVV10 can choose the wrong magnetic order, or give one to a crystal that really has none."], "caution": "Some of these results are doubtful; see the notes after them.", "values": {"static_permittivity": 11.4, "electronic_permittivity": 8.05, "ionic_permittivity": 3.35, "refractive_index": 2.84, "principal_refractive_indices": [2.37, 3.043, 3.043], "birefringence": 0.673, "reflectance_below_the_gap": 0.229, "electronic_polarisability_Å3_per_formula_unit": 19.6, "static_permittivity_tensor": [[14.1, 0, 0], [0, 14.1, 0], [0, 0, 6.08]], "electronic_permittivity_tensor": [[9.26, 0, 0], [0, 9.26, 0], [0, 0, 5.62]], "born_charges_e": [{"site": "Mn", "mean": 2.21, "tensor": [[2.68, 0.01, 0], [-0.01, 2.68, 0], [0, 0, 1.27]]}, {"site": "P", "mean": 1.93, "tensor": [[2.71, 0.02, 0], [-0.02, 2.71, 0], [0, 0, 0.39]]}, {"site": "Se", "mean": -1.38, "tensor": [[-1.61, -0.26, -0.08], [-0.25, -1.98, -0.22], [0.02, -0.02, -0.55]]}], "infrared_active_frequencies_cm-1": [107, 113, 126, 128, 158, 205, 307, 435], "permittivity_that_each_adds": [0.04, 0.0, 0.05, 1.27, 1.47, 0.08, 0.03, 0.42], "other_optical_frequencies_cm-1": [56, 81, 105, 146, 153, 156, 169, 218, 444, 484], "highest_polar_longitudinal_frequency_cm-1": 451}, "measured": ["Measured: highest zone-centre phonon 506 cm⁻¹ (rhombohedral layered, paramagnetic, 90 K, Raman spectroscopy)."], "structure": {"cell": {"a": 6.354, "c": 20.072}, "sites": [["Mn", "6c", 0, 0, 0.1675], ["P", "6c", 0, 0, 0.4446], ["Se", "18f", -0.0009, 0.3351, 0.2512]], "relaxed_in": "r²SCAN+rVV10", "starting_structure": "a calculated one from the Materials Project"}, "ground_state": {"method": "r²SCAN+rVV10", "program": "dft", "energy_above_hull_meV_per_atom": 0, "magnetic_order": "antiferromagnetic"}, "notes_on_the_results": {"notes": ["Perturbation theory here doesn't take r²SCAN with spin, so the electronic permittivity is PBEsol+U's, on the same structure. HSE06 gave no electronic permittivity. The response to a field didn't converge with the k-points of our usual mesh, and no finer one was run. So PBEsol stood in for HSE06, with a U of 3.9 eV on Mn. In our tests PBEsol+U's value was 8 to 34% above HSE06's in seven magnets, and 81% in one with a narrow gap, so it doesn't compare well with another crystal's in HSE06.", "Of the 3.35 that the ions add to the mean permittivity, 1.47 comes from the vibration at 158 cm⁻¹ (kinetic energy 66% Se and 32% Mn), 1.27 from that at 128 cm⁻¹ (48% Mn and 47% Se) and 0.42 from that at 435 cm⁻¹ (81% P and 19% Se). The polar vibrations' mean frequency, weighted by what each adds and taken over inverse squares, is 153 cm⁻¹.", "The lowest optical vibration's kinetic energy is 67% Se and 33% Mn, and the highest one's 96% P.", "The structure's symmetry forbids piezoelectricity.", "For comparison, the crystal was relaxed again and calculated wholly in PBEsol, with a U of 3.9 eV on Mn, without dispersion forces. Its volume there is 1.7% larger. Its gap on the k-mesh is then 1.82 eV. That gives a mean electronic permittivity of 7.88 and a static one of 11.0, with the lowest vibration at 37 cm⁻¹. That relaxation, and any run in PBEsol with phonons or Berry phases, count in this record's times, but not in its values.", "A separate calculation in HSE06, on the structure that is given, and free to go on to a finer k-mesh, gave a mean electronic permittivity of 6.69."]}, "run_times": {"this_property": ["r²SCAN+rVV10 finite-difference Γ-point phonons with their ground state (10 atoms, 81 k-points, spin-polarised): 13 min on 16 vCPUs (AMD EPYC).", "r²SCAN+rVV10 single point with Berry-phase polarisation, 11 runs (10 atoms, 5×5×5 k-mesh, spin-polarised): 59 s to 1.7 min each on 16 vCPUs (AMD EPYC), summing to 16 min.", "HSE06 single point (10 atoms, 25 k-points, spin-polarised): 33 s on 16 vCPUs (AMD EPYC).", "HSE06 DFPT permittivity and Born charges with their ground state (10 atoms, 25 k-points, spin-polarised): 15 min on 32 vCPUs (AMD EPYC).", "PBEsol+U single point, 2 runs (10 atoms, spin-polarised): 11 s (50 k-points) and 30 s (196 k-points) on 4 vCPUs (AMD EPYC).", "PBEsol+U single point with band energies, 6 runs (10 atoms, 196 k-points, spin-polarised): from 16 s (bands at 46 k-points) to 24 s (bands at 65 k-points) on 16 vCPUs (AMD EPYC), summing to 1.9 min.", "PBEsol+U DFPT permittivity and Born charges with their ground state, 2 runs (10 atoms, spin-polarised): 50 s (25 k-points) and 5.0 min (81 k-points, 200-point k-mesh for the field's response in a reduced basis) on 16 vCPUs (AMD EPYC).", "PBEsol+U relaxation (10 atoms, 50 k-points, spin-polarised, 8 steps): 32 s on 4 vCPUs (AMD EPYC).", "PBEsol+U relaxation (10 atoms, 196 k-points, spin-polarised, 2 steps): 12 s on 16 vCPUs (AMD EPYC).", "PBEsol+U DFPT Γ-point phonons, permittivity and Born charges with their ground state (10 atoms, 81 k-points, 200-point k-mesh for the field's response in a reduced basis, spin-polarised): 8.2 min on 16 vCPUs (AMD EPYC).", "Together these used 21 vCPU-hours."]}}